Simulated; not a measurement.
{"formula": "LaPtSn", "space_group": "Pnma", "property": "surface energy and work function", "of": {"face": "(0 0 1)", "termination": "La, with PtSn at 0.88 Å beneath it as cut"}, "method": {"name": "r²SCAN on a slab", "program": "dft", "known_error": "In our r²SCAN tests, work functions were 0.2 eV too low on average and up to 0.7 (37 faces of 16 crystals), and five elements' mean surface energies within 21% of measurement; compounds' are untested."}, "notes": ["The surface stress is rough: in our test on one face of a metal, it went from 0.8 to 1.9 N/m with the mesh and the thickness.", "The cut breaks 16.8 La–Pt (3.27 to 3.63 Å), 16.8 La–Sn (3.29 to 3.37 Å), 5.6 La–La (3.91 Å) and 5.6 Pt–Sn (2.79 Å) bonds per nm², for the two new faces together.", "The slab is bare and stoichiometric. A learned potential (PET-OMat) chose its cut and starting positions, from which r²SCAN relaxed it. A reconstruction may have been missed, and no other thickness was tried.", "The values leave out spin–orbit coupling.", "The remaining notes are on the crystal's structure and ground state.", "A real form can lie above another if it is made at high pressure or temperature. DFT can also misrank two forms, as r²SCAN puts rutile above anatase, and hcp Co above bcc."], "values": {"surface_energy_J_per_m2": 1.19, "work_function_eV": 2.89, "tensile_surface_stress_averaged_over_directions_N_per_m": 2.3, "outer_atoms_move_out_from_slab_middle_A": {"La": -0.21}}, "structure": {"cell": {"a": 7.624, "b": 4.694, "c": 8.106}, "sites": [["La", "4c", 0.0154, 0.25, 0.1954], ["Pt", "4c", 0.2921, 0.25, 0.9092], ["Sn", "4c", 0.1749, 0.25, 0.5835]], "relaxed_in": "r²SCAN", "starting_structure": "a calculated one from the Materials Project", "slab": {"atoms": 24, "thickness_A": 16.2, "surface_cell": {"a": 4.69, "b": 7.62, "gamma": 90.0}}}, "ground_state": {"method": "r²SCAN", "program": "dft", "energy_above_hull_meV_per_atom": 14, "magnetic_order": "none"}, "notes_on_the_results": {"notes": ["Another cut of this face gives 1.16 J/m².", "The remaining notes are on the crystal's structure and ground state.", "The crystal lies 14 meV per atom above another structure of this formula, one from the Materials Project in space group P-62m."]}, "run_times": {"this_property": ["The learned potential PET-OMat, first guess at the structure, which DFT may not use (12 atoms): 7 s on 4 vCPUs (AMD EPYC).", "The learned potential PET-OMat, screening and relaxations of candidate slabs, 3 runs (at most 112 atoms): from 57 s (1 face) to 4.2 min (13 faces) on 16 vCPUs (AMD EPYC), summing to 6.2 min.", "r²SCAN relaxation in a fixed cell, 4 runs (24 atoms, cell with vacuum): from 41 s (40 k-points, 5 steps) to 74 s (40 k-points, 9 steps) on 16 vCPUs (AMD EPYC), summing to 3.5 min.", "r²SCAN single point, 7 runs: from 24 s (12 atoms, 756 k-points) to 50 s (24 atoms, 96 k-points, cell with vacuum) on 16 vCPUs (AMD EPYC), summing to 4.2 min.", "Together these used 3.7 vCPU-hours.", "These runs were for 4 cuts of its faces together."]}}